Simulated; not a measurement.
{"step": "Al(C2H5)2(Cp)* → Al(C2H5)(Cp)* + C2H5*", "abbreviations": {"Cp": "cyclopentadienyl, C5H5"}, "face": "RhAl(110)", "about": "Part of a network of reactions for the thermal atomic layer deposition of RhAl on itself. The slab was cut from the crystal at rev-vdW-DF2's lattice (a = 2.990 Å), and is 6.4 Å thick, with its lowest 50% of atoms held and Al and Rh outermost. In rev-vdW-DF2 it had the lowest surface energy of 8 endings of 5 low-index faces that aren't polar, each in its smallest cell, at chemical potentials midway between those of the film's equilibria with its two neighbouring solids. In rev-vdW-DF2's tests of this slab with Cl, CO and an adatom, a finer k-mesh than the energies' moved an energy of adsorption by up to 0.04 eV (2.3%), a wider cell (where the site was the same) by 0.009 eV (0.5%), and more held layers by 0.06 eV (3.7%), where the percentages are of those energies' mean size.", "method": "Plane-wave PAW DFT in our DFT code. rev-vdW-DF2 made the structures and vibrations, from starts that learned potentials proposed, and r²SCAN+rVV10, optB88-vdW and RPBE are single points on those structures. optB88-vdW is close kin to rev-vdW-DF2, so their agreement shows little, and RPBE has no dispersion, so it binds large fragments too weakly. A star marks what is adsorbed. Each fragment is alone in its cell on a clean face, where a film that grows is crowded and rough. Energies are electronic, with no zero-point energy unless they say so. The slab is Al56Rh56, with its lowest 56 atoms held, in a cell of 1.77 nm² by 25 Å, with a dipole correction. Its k-mesh is 2×2 shifted for structures and 2×2 shifted for energies, which are extrapolated from a Gaussian smearing of 0.2 eV. Each energy had a search for lower electronic states. rev-vdW-DF2's also tested for a magnet, and the other methods have spin only where it found one. Wavenumbers are with the slab held still, so by the reduced mass the stretch of a bond to one of its atoms is too low, by up to about half where that atom is much the lighter. Reactants and products are each at their lowest found, and apart, from runs that aren't among those timed here. Free molecules and solids were relaxed in rev-vdW-DF2 too, in cells and meshes of their own, and each method has one cutoff for them and the slab. Atoms count as bonded within 1.22 times the sum of their covalent radii plus 0.1 Å, and hollows of different stacking aren't told apart.", "search": "The learned potential PET-MAD began 18 scans and 40 guesses with the bonds half made, and refined the lowest, which it also tried at 24 other places. Another learned potential climbed from 32 copies of the lowest tops. DFT tried 2 of the lowest paths, and a lower one may exist. Moves between sites and conformers are taken to be faster than the step. One calculator jumped between all these structures, which is the likely cause of any warning on its trajectory's energy.", "known_errors": ["Against 15 barriers of small molecules on Ru, Rh, Ir and NiAl, derived from measurements (three are those of functionals that match molecular beams, one of them RPBE), the mean absolute error was 0.41 eV (46% of the mean size) in rev-vdW-DF2, 0.50 (55%) in r²SCAN+rVV10, 0.35 (39%) in optB88-vdW and 0.16 (18%) in RPBE. On average rev-vdW-DF2 put the 7 from the gas 0.56 eV (77%) too low, the 5 splittings on the surface 0.29 eV (31%) too low and the 3 recombinations 0.28 eV (22%) too high. In rev-vdW-DF2, 29 differences between them of over 0.2 eV (0.87 on average) were 58% off, and 86% had the right sign. So rev-vdW-DF2 missed our pass mark (0.2 eV and 25%, with differences under 50% off and 85% right in sign). RPBE met it. Trends between faces are barely tested. No measured case had a halogen, a precursor or a large ligand, or was on Mo or a silicide.", "In all 26 whole reactions that were checked against tabulated enthalpies (of metal halides, carbonyls and RuO₄), all four methods put the way from the gaseous precursor to the film too far uphill, by a mean 1.6 to 1.9 eV a molecule (47% to 57% of the mean size). Their spread doesn't show this error, and how it's shared among the steps is unknown.", "A random 162 steps were searched again on PET-MAD alone, about three times as hard and from another seed. In rev-vdW-DF2 its top was over 0.1 eV lower (about 14% of a typical barrier) in 24, and that much higher in 11. Only 10 of the lower ones were converged saddles that lead to the products, and those were at most 0.5 eV lower.", "As a test of the program alone, VASP made r²SCAN+rVV10 single points on the same structures for 1099 steps of smaller fragments without spin. Its barriers differed from our DFT code's by a mean 0.004 eV (0.6% of their mean size), and by at most 0.03."], "outcome": "The top is a saddle that was converged on DFT's forces, with a negative curvature along its mode. DFT relaxations from its two sides gave the structures before and after it. Those could stop at 0.05 eV/Å, so either may be a shelf and no true minimum.", "top_above_the_reactants_eV": {"rev-vdW-DF2": 0.24, "r²SCAN+rVV10": 0.23, "optB88-vdW": 0.28, "RPBE": 0.24, "range": "0.05 eV, 20% of their mean size (0.05 eV without RPBE)"}, "top_above_the_free_molecule_eV": {"rev-vdW-DF2": -2.35, "r²SCAN+rVV10": -2.78, "optB88-vdW": -2.06, "RPBE": -0.22, "range": "2.56 eV, 138% of their mean size (0.72 eV without RPBE)", "signs": "agree"}, "reaction_energy_eV": {"rev-vdW-DF2": -0.14, "r²SCAN+rVV10": -0.06, "optB88-vdW": -0.16, "RPBE": -0.33, "range": "0.27 eV, 157% of their mean size (0.10 eV without RPBE)", "signs": "agree"}, "rates": {"about": "By transition-state theory, at kT/h over the highest in free energy of the top and the two sides, with no tunnelling, diffusion or count of equivalent paths. Where two fragments meet, a constant is per site, and is to be multiplied by both coverages. The adsorbate's atoms vibrate harmonically on a rigid slab, with imaginary modes and those under 50 cm⁻¹ raised to that, which understates the entropy of what is loosely bound.", "°C": [200, 300, 400], "forward": {"rev-vdW-DF2_zero_point_change_to_the_top_eV": -0.05, "rev-vdW-DF2_prefactor_over_the_top_at_300_°C_per_s": "6.5e+12", "log10_rate_constant_per_s": {"rev-vdW-DF2": [10.8, 11.2, 11.4], "r²SCAN+rVV10": [10.8, 11.2, 11.5], "optB88-vdW": [10.4, 10.8, 11.2], "RPBE": [10.8, 11.2, 11.4], "range": [0.4, 0.4, 0.3], "range_without_RPBE": [0.4, 0.4, 0.3]}}, "backward": {"rev-vdW-DF2_zero_point_change_to_the_top_eV": -0.03, "rev-vdW-DF2_prefactor_over_the_top_at_300_°C_per_s": "3.0e+11", "log10_rate_constant_per_s": {"rev-vdW-DF2": [7.8, 8.4, 8.9], "r²SCAN+rVV10": [8.7, 9.2, 9.5], "optB88-vdW": [7.2, 7.9, 8.5], "RPBE": [5.7, 6.7, 7.4], "range": [3.0, 2.5, 2.1], "range_without_RPBE": [1.5, 1.3, 1.0]}}, "from_the_gas": {"about": "Of an ideal gas that is trapped at every collision, and then either leaves or takes this step, on 15 sites a nm².", "collisions_per_site_and_s_at_10_Pa": [6600.0, 6000.0, 5500.0], "log10_chance_per_collision": {"rev-vdW-DF2": [0.0, 0.0, 0.0], "r²SCAN+rVV10": [0.0, 0.0, 0.0], "optB88-vdW": [0.0, 0.0, 0.0], "RPBE": [-5.4, -5.8, -6.0], "range": [5.4, 5.8, 6.0], "range_without_RPBE": [0.0, 0.0, 0.0]}}}, "in_rev-vdW-DF2": {"apart": {"Al(C2H5)2(Cp)*": "Al to 1 Al and 2 Rh; C to 1 Rh (×5); C to 1 Al", "Al(C2H5)(Cp)*": "Al to 2 Al and 2 Rh; C to 1 Rh (×4); C to 1 Al", "C2H5*": "C to 1 Rh"}, "along_the_path": {"before": {"eV_against_the_top_on_the_structures_mesh": -0.25, "parting_Al1–C9_Å": 2.29, "bonded": "Al to 1 Al and 2 Rh; C to 1 Rh (×5); C to 1 Al"}, "top": {"eV_against_the_top_on_the_structures_mesh": 0.0, "parting_Al1–C9_Å": 3.37, "bonded": "Al to 1 Al and 2 Rh; C to 1 Al and 2 Rh; C to 1 Rh (×4); C to 1 Al"}, "after": {"eV_against_the_top_on_the_structures_mesh": -0.07, "parting_Al1–C9_Å": 3.76, "bonded": "Al to 1 Al and 2 Rh; C to 1 Al and 1 Rh; C to 1 Rh (×4); C to 1 Al"}}, "at_the_top": {"bonds_to_the_slab_Å": {"Al1–Rh(s)": [2.43, 2.65], "Al1–Al(s)": [2.6], "C9–Rh(s)": [2.4, 2.52], "C9–Al(s)": [2.46], "C16–Rh(s)": [2.25], "C18–Rh(s)": [2.26], "C20–Al(s)": [2.31], "C22–Rh(s)": [2.25], "C24–Rh(s)": [2.26]}, "own_bonds_Å": {"Al1–C2": 1.98, "C2–C5": 1.53, "C9–C12": 1.54, "C16–C18": 1.43, "Al1–C20": 2.22, "C18–C20": 1.51, "C20–C22": 1.51, "C16–C24": 1.49, "C22–C24": 1.43}, "bader_charge_e": -0.15, "bader_charges_e": {"Al1": 1.95, "C2": -0.66, "C5": 0.04, "C9": -0.38, "C12": -0.01, "C16": -0.14, "C18": -0.13, "C20": -0.68, "C22": -0.13, "C24": -0.15}, "work_function_eV": {"clean": 5.02, "with_it": 4.28}, "d_band_centre_of_the_bonded_atoms_when_clean_eV": -1.62, "largest_move_of_a_slab_atom_Å": 0.18, "wavenumbers_cm-1": "81i 65 82 86 105 127 135 148 180 184 200 207 226 232 242 256 285 307 328 365 456 527 567 583 592 747 751 800 802 854 875 899 905 911 935 944 946 951 953 971 987 1031 1038 1140 1146 1171 1192 1211 1221 1283 1316 1334 1351 1358 1365 1392 1421 1430 1443 1458 2579 2875 2888 2905 2922 2935 2940 2955 2972 2983 2993 3066 3069 3079 3087", "structure_Å": "Al1 0.00 0.00 1.89; C2 0.43 -0.71 3.69; H3 -0.47 -1.29 3.98; H4 1.22 -1.47 3.55; C5 0.82 0.25 4.81; H6 1.08 -0.28 5.74; H7 -0.01 0.94 5.07; H8 1.68 0.88 4.55; C9 3.18 1.09 1.85; H10 2.27 1.42 2.36; H11 3.80 2.04 1.89; C12 3.89 0.04 2.74; H13 4.00 0.44 3.76; H14 4.90 -0.21 2.38; H15 3.33 -0.90 2.79; C16 -1.76 4.20 2.01; H17 -1.76 5.21 2.43; C18 -0.63 3.32 2.06; H19 0.32 3.65 2.49; C20 -1.10 1.89 2.24; H21 -0.88 1.60 3.29; C22 -2.60 1.99 2.06; H23 -3.25 1.23 2.50; C24 -2.99 3.36 2.01; H25 -3.93 3.74 2.42; Al(s) -0.80 1.56 -0.03; Rh(s) 1.71 0.72 -0.01; Rh(s) -0.77 -1.04 -0.17; Al(s) 4.09 -0.22 -0.02; Rh(s) 4.01 2.42 -0.13; Rh(s) -0.85 4.14 -0.04; Rh(s) -3.23 2.46 -0.04"}}, "notes": ["Whatever has over nine atoms other than H is in a wider cell than the rest. Each energy is taken against its own cell's clean slab.", "No barrier was sought between the gas and its adsorbed state."], "doubts": ["Some of these results are doubtful; see the notes after them."], "notes_on_the_results": {"doubts": ["Al(C2H5)2(Cp)* has a ring that lies on the slab, and holds its Al by only one carbon, so it's well on the way to splitting.", "Al(C2H5)(Cp)* has a ring that lies on the slab, and holds its Al by only one carbon, so it's well on the way to splitting."]}, "run_times": ["a search for a fragment's poses with the learned potential PET-MAD (137 atoms): 1,277 s on 16 vCPUs (AMD EPYC).", "a search for a step's saddles with the learned potential PET-MAD (137 atoms): 1,232 s on 16 vCPUs (Intel Xeon).", "rev-vdW-DF2 search for a saddle and its ends in our DFT code, with the learned potential PET-MAD choosing the steps (137 atoms): 1,347 s on 16 vCPUs (Intel Xeon).", "rev-vdW-DF2 relaxation of a slab in our DFT code (112 atoms): 67 s on 16 vCPUs (AMD EPYC).", "rev-vdW-DF2 single point on a slab in our DFT code, with a search for lower electronic states, 3 runs (112 to 137 atoms): 44 to 496 s each on 16 vCPUs (AMD EPYC).", "r²SCAN+rVV10 single point on a slab in our DFT code, with a search for lower electronic states, 2 runs (112 to 137 atoms): 207 to 449 s each on 16 vCPUs (AMD EPYC, Intel Xeon).", "optB88-vdW single point on a slab in our DFT code, with a search for lower electronic states, 2 runs (112 to 137 atoms): 57 to 58 s each on 16 vCPUs (AMD EPYC).", "RPBE single point on a slab in our DFT code, with a search for lower electronic states, 2 runs (112 to 137 atoms): 40 to 45 s each on 16 vCPUs (AMD EPYC).", "searches for saddles and their ends with a learned potential, and not DFT (137 atoms): 26 s on one shared H100.", "rev-vdW-DF2 force constants of an adsorbate by finite differences in our DFT code, 5 runs (137 atoms): 812 to 1,764 s each on 16 vCPUs (AMD EPYC, Intel Xeon)."]}